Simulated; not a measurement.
{"formula": "NdScO3", "space_group": "Pnma", "property": "the elastic constants, and the bulk, shear and Young's moduli", "method": {"name": "small strains, starting from the crystal as relaxed in RPBE", "program": "our DFT code", "run_in": "RPBE", "as_run": ["Our DFT code strained the relaxed crystal, in RPBE."], "in_general": "The cell is strained slightly along each independent direction, its atoms are relaxed, and the elastic constants are read from the stresses, in the ground state's own method and magnetic order. The moduli are Hill's means for a dense polycrystal at 0 K. They say how a perfect crystal gives at first, and nothing of when it yields or breaks. Our DFT code, VASP or ABINIT gives the forces and stresses, and our own scripts fit the constants to them. Outside our DFT code they also relax the atoms, and they correct VASP's stress for its cutoff.", "caveats": ["Our PAW files hold the 4f electrons of Nd in the core, as those of a trivalent ion, so its 4f moments and levels are left out unless a method treats that shell by name."]}, "notes": ["Our DFT code strained the relaxed crystal, in RPBE."], "values": {"bulk_modulus_in_GPa": 146, "shear_modulus_in_GPa": 76, "Young's_modulus_in_GPa": 195}, "structure": {"cell": {"a": 5.877, "b": 8.168, "c": 5.65}, "sites": [["Nd", "4c", 0.0554, 0.25, 0.4833], ["Sc", "4a", 0, 0, 0], ["O", "4c", 0.4573, 0.25, 0.6116], ["O", "8d", 0.2005, 0.5593, 0.6999]], "relaxed_in": "RPBE", "starting_structure": "a measured one from the Crystallography Open Database"}, "notes_on_the_results": {"notes": ["Elastic constants in GPa (atoms relaxed under strains of about 1%, x along a and y in the plane of a and b): C₁₁ = 256, C₁₂ = 98.6, C₁₃ = 104, C₂₂ = 209, C₂₃ = 95.3, C₃₃ = 260, C₄₄ = 78.5, C₅₅ = 71.1, C₆₆ = 93.1.", "A polycrystal, by Hill's mean: bulk modulus 146 GPa, shear modulus 76.4 GPa, Young's modulus 195 GPa, Poisson's ratio 0.28."]}, "run_times": {"this_calculation": ["Our DFT code, RPBE relaxation in a fixed cell for the elastic constants, 7 runs (20 atoms, 72 k-points): from 3 s (1 step) to 18 s (6 steps) on 16 vCPUs (AMD EPYC), summing to 87 s."]}}